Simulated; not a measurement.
{"formula": "BaMg5In7", "space_group": "Imm2", "property": "orbital make-up of the electronic states", "method": {"name": "r²SCAN, with Löwdin's projections of the states", "program": "our DFT code", "known_error": "In our tests on 61 crystals, our DFT code and VASP agreed within 0.05 eV on a centre and 1 point on a share nine times in ten, but another choice of orbitals often changes a share by 10 to 60% of itself, and typically moves a centre by 0.1 eV, or by 0.3 for an early metal's d and 0.7 for a metal's p."}, "notes": ["Our DFT code projects the states on free atoms' orbitals, made orthogonal by Löwdin's method, and our own script averages over energy, so counts and shares are approximate.", "A shell's centre is the mean energy of the middle 80% of its filled states, over all its element's atoms, and its marks are the means around their 10% and 90% points. Its count includes its share of the bonds, so a formally empty shell has one too.", "Energies are from the Fermi level, and states are counted down to −17 eV. A shell may have gaps between its marks, so its centre is a mean and needn't be a level. Weight in a distant band can pull a mark far out, and the centre too.", "Densities of states are of both spins, and are converged to about 5%, except beside narrow peaks and in dips. Those at the Fermi level are averaged over about 0.1 eV, so beside a steep edge they take in its tail.", "The rest of the states lies in shells that aren't named, such as most elements' outer s, or in no orbital, as between the atoms. Most metals' empty p shells aren't projected on, so their neighbours' counts and shares take in part of that weight.", "The empty d shell of Ba is projected on for the shares, and not for the counts.", "The d shell of Ba is wide enough to take in part of the neighbours' states, so its weight at the Fermi level can be too high.", "These states are calculated without spin–orbit coupling, which would split Ba 5p and In 5p."], "values": {"filled_shells": {"Ba 5p": {"electrons_per_atom": 6.0, "centre_eV": -13.99, "lower_mark_eV": -14.0, "upper_mark_eV": -13.7}, "In 5s": {"electrons_per_atom": 1.4, "centre_eV": -5.23, "lower_mark_eV": -8.1, "upper_mark_eV": -1.5}, "In 5p": {"electrons_per_atom": 2.5, "centre_eV": -2.79, "lower_mark_eV": -6.7, "upper_mark_eV": -0.6}}, "states_at_the_fermi_level_per_eV_per_atom": 0.36, "mean_states_per_eV_per_atom_in_ranges_from_the_fermi_level": {"−1.5 to 0 eV": 0.39, "−0.3 to 0 eV": 0.34, "0 to 0.3 eV": 0.35, "0 to 1.5 eV": 0.42}, "shares_at_the_fermi_level_percent": {"In 5p": 56, "In 5s": 17, "Ba 5d": 10, "the rest": 17}, "states_at_the_fermi_level_per_eV_per_atom_of_its_element": {"Ba 5d": 0.46, "In 5s": 0.12, "In 5p": 0.38}}, "structure": {"cell": {"a": 6.312, "b": 10.332, "c": 10.119}, "sites": [["Ba", "2a", 0, 0, 0], ["Mg", "2b", 0, 0.5, 0.2648], ["Mg", "8e", 0.2476, 0.2522, 0.747], ["In", "2a", 0, 0, 0.3523], ["In", "2a", 0, 0, 0.6513], ["In", "2b", 0, 0.5, 0.7244], ["In", "4d", 0, 0.2916, 0.4924], ["In", "4d", 0, 0.3484, 0.0013]], "relaxed_in": "r²SCAN", "starting_structure": "a calculated one from the Alexandria database"}, "ground_state": {"method": "r²SCAN", "program": "our DFT code", "energy_above_hull_meV_per_atom": 38, "magnetic_order": "none"}, "notes_on_the_results": {"notes": ["Within 1.5 eV of the Fermi level the density of states, per eV and atom and averaged over about 0.1 eV, is highest (0.52) at +1.25 eV. Within 1.5 eV of the Fermi level it is lowest (0.33) at −0.15 eV."]}, "run_times": {"this_property": ["Our DFT code, r²SCAN single point with density of states, 2 runs (13 atoms, 7×7×7 k-mesh, 12×12×12 k-mesh for the density of states): 2.0 min each on 16 vCPUs (AMD EPYC).", "Of these, the runs added for the analysis of the shells (methods run: r²SCAN) used 33 vCPU-minutes.", "Of these, the runs added for the analysis of the Fermi level (methods run: r²SCAN) used 32 vCPU-minutes.", "A calculation may also rest on runs that weren't added for it."]}}